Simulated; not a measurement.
{"formula": "La2MgZnTe5", "space_group": "Cmc2_1", "property": "point defect", "of": {"defect": "La vacancy", "site": ["La", "4a", 0, 0.1132, 0]}, "method": {"name": "r²SCAN+rVV10 supercell at one k-point, searched from several starting structures in PBEsol, corrected for its size, and set against HSE06's band edges", "program": "VASP 6.6.1, with our DFT code for the band edges and the permittivity, and pydefect 0.10.1 for the correction"}, "notes": ["Charges from +1 to −3 were calculated, in a supercell of 54 atoms whose images lie 11.5 Å apart. There, at one mean-value k-point, away from Γ, VASP relaxed 38 defect structures with PBEsol, and then, with r²SCAN+rVV10, the best at each charge that the defect held. A relaxation stops, often at its first step in the second functional, once it is predicted to gain under 4 meV more in the first or 8 meV in the second, and that gain is counted. One that runs out of steps may have up to 50 meV left. The size correction (after Kumagai and Oba) uses a static permittivity of 19 to 20 by axis. Of two sites it is on the one that is lowest at a charge of −3, by 0.10 eV in PBEsol. Its other charges were started only there, and on another site its levels may differ.", "The remaining notes are on the crystal's structure and ground state.", "Without spin–orbit coupling, a narrow gap in r²SCAN+rVV10 of a compound of Sb, Te, Hg or Tl can be too wide as well as too narrow.", "With spin–orbit coupling a gap in r²SCAN+rVV10 is usually too narrow, so it needn't be nearer the real one than the gap without."], "caution": "Some of these results are doubtful; see the notes after them.", "structure": {"cell": {"a": 4.366, "b": 19.011, "c": 12.95}, "sites": [["La", "4a", 0, 0.1132, 0], ["La", "4a", 0, 0.1307, 0.3839], ["Mg", "4a", 0, 0.2025, 0.6738], ["Zn", "4a", 0, 0.4367, 0.2318], ["Te", "4a", 0, 0.0468, 0.6246], ["Te", "4a", 0, 0.2861, 0.0231], ["Te", "4a", 0, 0.3103, 0.3335], ["Te", "4a", 0, 0.3544, 0.688], ["Te", "4a", 0, 0.4977, 0.9078]], "relaxed_in": "r²SCAN+rVV10", "starting_structure": "a calculated one from the Alexandria database"}, "values": {"host_band_gap_eV": 1.37, "stable_charges": [1, -1, -2, -3], "further_charges_may_be_stable": true, "transition_levels": [{"charges": "+1/-1", "above_valence_band_eV": 0.04, "below_conduction_band_eV": 1.34}, {"charges": "-1/-2", "above_valence_band_eV": 0.47, "below_conduction_band_eV": 0.9}, {"charges": "-2/-3", "above_valence_band_eV": 0.59, "below_conduction_band_eV": 0.78}], "formation_energy_with_fermi_level_at_valence_band_top_eV": {"+1": 2.51, "-1": 2.59, "-2": 3.06, "-3": 3.65}, "formation_energy_with_fermi_level_in_mid_gap_eV": 1.59, "growth_for_these_energies": {"favours_the_defect": "most", "chemical_potentials_from_elements_at_0_K_eV": {"La": -4.02}, "in_equilibrium_with": ["the phases into which the crystal would decompose, in its place", "solid La₂Te₃ (structure by analogy)", "solid La₆Te₁₁ from our own calculations"]}, "opposite_growth": {"chemical_potentials_from_elements_at_0_K_eV": {"La": -3.15}, "in_equilibrium_with": ["the phases into which the crystal would decompose, in its place", "solid La₂Te₃ (structure by analogy)", "solid ZnTe from the Materials Project", "solid LaZn₁₃ from the Materials Project"], "adds_to_formation_energy_eV": 0.87}, "unpaired_electrons": {"+1": 0, "-1": 0, "-2": 1, "-3": 0}, "capture_of_a_carrier": {"charge_before": -2, "captures": "electron", "zero_phonon_line_eV": 0.78, "relaxation_energy_eV": 0.2, "mean_phonon_energy_meV": 17, "huang_rhys_factor": 11.4, "classical_barrier_to_nonradiative_capture_eV": 0.44, "emission_peak_if_radiative_eV": 0.58, "emission_width_at_300_K_eV": 0.24}}, "ground_state": {"method": "r²SCAN+rVV10", "program": "our DFT code", "energy_above_hull_meV_per_atom": 21, "magnetic_order": "none"}, "notes_on_the_results": {"notes": ["Aligned by the mean electrostatic potential, HSE06's valence-band top lies 0.24 eV below r²SCAN+rVV10's, and its conduction-band bottom 0.07 eV above r²SCAN+rVV10's, whose gap is 1.06 eV with the supercell's settings. These values leave out spin–orbit coupling, which narrows the ground state's gap by 0.20 eV. Unless it is said below, a deep level stays put while those edges move, so its depth changes by that edge's shift.", "The level (+1/−1) takes more than one electron at once, but there the charge 0 lies 0.02 eV higher by a hydrogen-like estimate, so near that a negative U isn't shown.", "At a charge of −3, its 8 nearest Te (at first 3.30 to 3.44 Å away) move about 0.05 Å outwards. At a charge of −2, with one unpaired electron and 35% of the atoms' spin on one Te, its 8 nearest Te (at first 3.30 to 3.44 Å away) move about 0.05 Å outwards. At a charge of −1, one Zn atom nearby moves 1.1 Å, and then has 4 Te at 2.55 to 2.88 Å, and two Te have formed a bond of 2.81 Å. At a charge of +1, one Te atom nearby moves 2.5 Å towards the site, and then has 2 Te at 2.77 to 2.88 Å.", "These energies put the crystal 21 meV per atom above its competing phases of other formulas, which is within the functional's error, so it is taken as level with them, which narrows the chemical potentials' range or fixes them.", "At a charge of −2 the defect can capture an electron from the conduction-band bottom, which frees 0.78 eV. The atoms then move, by 2.6 amu^½ Å in mass-weighted distance, and give 0.20 eV to phonons, so the emission peaks at 0.58 eV. Of that relaxation, 0.09 eV is the correction for the cell's size, mostly for the ions' polarisation beyond it. The motion and its forces are only those within the cell. By the forces that set off that motion, the phonons' mean energy is 17 meV, and so the Huang–Rhys factor is 11. That makes the band 0.14 eV wide at half its height in the cold, and 0.24 eV at 300 K. The two states' parabolas cross 0.44 eV up, which is the classical barrier to capture without light. Any error in HSE06's gap passes into these energies. Stiff modes rule the phonons' mean energy, so the Huang–Rhys factor is a lower bound. In our tests in GaN, this method's emission peaks were 0.15 to 0.9 eV too low.", "At a charge of −1 or above, the vacancy's holes can bond the anions around it in many ways. So further starting structures brought those anions together, or moved one towards the empty site. The most promising new structures, if any, were also relaxed in r²SCAN+rVV10, and count where it finds them clearly lower. A still lower one isn't ruled out. Much of the conduction-band bottom lies on La, whose 4f levels r²SCAN+rVV10 misplaces, so the defect's levels are less sure than usual.", "With the Fermi level less than 0.16 eV below the conduction-band bottom its energy is below zero, so it would form until it had pushed the Fermi level back.", "The size correction reaches 1.6 eV, so the energy at a charge of −3 is less sure. The level (+1/−1) lies inside r²SCAN's own valence band, and would leave the gap if it moved with that edge to HSE06's. The level (+1/−1) lies so near the valence-band top that the charge +1 may not be stable. The charge −2 is stable by only 0.06 eV, which is within this method's error, so it may not be stable at all. Only the nearest neighbours are listed, so longer bonds may be left out."], "on_the_method": {"known_error": "This sort of defect wasn't checked systematically, but donors' levels deeper than 0.1 eV were 0.4 eV from measured ones on average, and anion vacancies' 0.6 eV; formation energies were 0.5 eV off for Schottky and Frenkel pairs, nearly all in halides, and a like calculation of neutral oxygen vacancies was 0.8 eV off."}}, "run_times": {"this_property": ["Our DFT code, r²SCAN single point, 2 runs (18 atoms): 21 s (20 k-points) and 51 s (80 k-points) on 4 vCPUs (AMD EPYC).", "Our DFT code, r²SCAN single point with band energies (18 atoms, 20 k-points, bands at 48 k-points): 22 s on 16 vCPUs (AMD EPYC).", "Our DFT code, r²SCAN single point with band energies, 2 runs (18 atoms): 28 s (60 k-points, bands at 4 k-points) and 34 s (20 k-points, bands at 16 k-points) on 4 vCPUs (AMD EPYC).", "Our DFT code, HSE06 single point with band energies (18 atoms, 48 k-points, bands at 1 k-point): 13 min on 32 vCPUs (AMD EPYC).", "Our DFT code, r²SCAN DFPT Γ-point phonons, permittivity and Born charges with their ground state (18 atoms, 81 k-points, further k-points of its own for the field's response): 5.0 min on 16 vCPUs (AMD EPYC).", "pydefect, finite-size charge corrections, 44 runs: 2 to 3 s each on 4 vCPUs, summing to 94 s.", "Its runs, timed or not, include those on the perfect crystal, and any on an element, but not those behind its hull of competing phases."]}}